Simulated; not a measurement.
{"property": "adsorption energy", "adsorbate": "SiH2(NHtBu)2", "adsorbate_name": "bis(tert-butylamino)silane", "adsorbate_formula": "C8H22N2Si", "surface": "TiN(111), with a full layer of O in the places of the next N", "series": ["Adsorption of the disubstituted silanes, SiH2X2, on TiN(111), with a full layer of O in the places of the next N, changing the group X", "Adsorption of SiH2(NHtBu)2 on TiN(111), changing how the surface is ended"], "definition": "The energy of the slab with one adsorbate, less those of the relaxed clean slab and the free adsorbate, so that a negative one means binding. It has no zero-point, thermal or spin–orbit term.", "method": "Plane-wave PAW DFT, with a dipole correction and Gaussian smearing of 0.2 eV, extrapolated to none. r²SCAN+rVV10 relaxed the slabs at a cutoff of 570 eV with a shifted 2×2 mesh, and their energies are single points with a shifted 3×3 mesh. rev-vdW-DF2 and vdW-DF2 each relaxed the lowest structure and its references again, with no search of its own (so a looser form may be lower in it) and with the slab scaled to its own lattice, at 510 eV (570 for vdW-DF2). The free adsorbate is in a box, at Γ with 0.01 eV of smearing, relaxed from a conformer that the learned potential OrbMol chose. The DFT code's cutoffs are the middle of a smooth edge, and its single points have its search for lower electronic states. The slab's runs have no spin.", "slab": "The slab was cut from the bulk crystal, with 7 atomic layers, of which 4 are Ti. The lowest 3 are held at the bulk's places. A held layer of O covers its back. Its pattern was then repeated in a wider cell. Its cell has 76 Ti, 57 N and 38 O, and one adsorbate on one side, which is 0.68 per nm².", "search": "The learned potential PET-MAD with D3 and another learned potential proposed poses from 240 starts and 48 further moves. DFT took a few steps in 11 trials, and went on to relax 5. The search was for the whole molecule, and didn't look for its reactions, whose products may lie much lower. Starts were put in contact, so a barrier may lie between the gas and a structure here.", "known_errors": "This sort of face wasn't checked against measurements. On others r²SCAN+rVV10 mostly bound small adsorbates too strongly, with mean errors of 23% for atoms, radicals and CO on bare metals, 31% for other molecules there and 41% on bare conducting compounds. Against the RPA on its own structures, on Cu, Ru, Mo and TiN, r²SCAN+rVV10 bound molecules more strongly by 0.42 eV on average (44%, in 38 cases), and atoms and radicals by 0.45 eV (12%, in 17). rev-vdW-DF2 did so by 21% and 13%. In 70 random cases, two searches that were at least as thorough as this one differed by over 0.05 eV in five (by up to 1.2 eV, or about 50%), and in a sixth only one of them found a minimum with the molecule whole. So a lower structure is missed in a few per cent or more. In 25 cases, 1.3 to 2 times the area moved the energy by 0.02 eV on average (1%), and 0.19 at most. On ten metallic faces two more held layers moved CO's and O's energies by 0.06 eV on average (2%), and by 0.13 at most.", "notes": ["The full, ordered layer is an idealised ending."], "adsorption_energy_eV": {"r²SCAN+rVV10": -1.52, "rev-vdW-DF2": -1.36, "vdW-DF2": -1.89}, "agreement": "The 3 functionals agree on the sign. They span 0.53 eV, or 35% of r²SCAN+rVV10's value.", "lower_product_from_another_start": {"about": "So in r²SCAN+rVV10 the whole adsorbate is at best metastable. The barrier to this wasn't calculated and may be high, and other products may lie lower.", "binding": "Its Si is bonded to 1 O of the surface. It has rearranged. Within the adsorbate 1 Si–H bond opened and 1 N–H bond formed.", "energy_from_the_same_zero_eV": {"r²SCAN+rVV10": -2.54, "rev-vdW-DF2": -2.51, "vdW-DF2": -1.93}}, "in_r²SCAN+rVV10": {"geometry": {"about": "A bond here is a distance within 0.4 Å of the sum of two covalent radii, or 0.3 Å with H.", "binding": "1 of its N is bonded to 1 Ti of the surface. It donates 1 hydrogen bond. Within the slab 3 Ti–N bonds opened.", "bonds_to_the_surface": {"adsorbate N (which had bonds to 1 C, 1 H and 1 Si) to surface Ti (which had 3 N and 3 O among its neighbours)": {"ang": [2.12], "bond_index_ICOBI": [0.53]}}, "hydrogen_bonds_ang": [{"adsorbate N–H···O": 2.17}], "height_of_its_lowest_N_over_the_outermost_O_ang": 2.71, "its_most_changed_bonds_free_and_adsorbed_ang": {"Si–N": [[1.72, 1.858], [1.712, 1.682]], "C–N": [[1.469, 1.526], [1.468, 1.478]], "N–H": [[1.011, 1.026], [1.01, 1.015]]}, "angles_free_and_adsorbed_deg": {"at its bonded N": [[111.5, 114.8, 129.7], [105.1, 106.7, 119.1]]}, "largest_move_in_the_slab_but_for_H_ang": {"Ti": 1.58}, "shortest_distance_to_its_periodic_images_ang": 4.7}, "parts_of_the_energy_eV": {"straining_the_slab": 1.5, "straining_the_adsorbate": 0.46, "between_its_periodic_images_without_the_slab": -0.01, "joining_the_two_in_those_shapes": -3.47}, "rVV10's_term_within_the_whole_eV": -0.61, "bader_charges_e": {"net_on_the_adsorbate's_atoms": 0.21, "at_its_closest_bonds_before_and_after": {"adsorbate N (which had bonds to 1 C, 1 H and 1 Si)": [-1.55, -1.48], "surface Ti (which had 3 N and 3 O among its neighbours)": [2.09, 2.19]}}, "dipole_of_the_free_adsorbate_debye": 1.26, "work_function_clean_and_covered_eV": [5.63, 3.83], "d_band_centre_of_the_clean_site_from_the_fermi_level_eV": {"Ti": 0.69}, "other_relaxed_structures": [{"binding": "2 of its N are each bonded to 1 Ti of the surface. It donates 2 hydrogen bonds. Within the slab 3 Ti–N bonds opened.", "closest_bonds": ["adsorbate N (which had bonds to 1 C, 1 H and 1 Si) to surface Ti (which had 3 N and 3 O among its neighbours), 2.28 Å", "adsorbate N (which had bonds to 1 C, 1 H and 1 Si) to surface Ti (which had 3 N and 3 O among its neighbours), 2.39 Å"], "energy_from_the_same_zero_eV": -1.5}, {"binding": "No atom of it is within bonding distance of the surface, and it has no ordinary hydrogen bond.", "energy_from_the_same_zero_eV": -0.74}], "structure": {"about": "In Å, from the slab's nearest atom, with z along the outward normal.", "cell_ang": [[13.02, 0.0, 0.0], [-6.51, 11.276, 0.0], [0.0, 0.0, 33.0]], "adsorbate": ["Si -1.33 -1.62 2.47", "H -2.46 -1.22 1.62", "H -1.64 -1.43 3.90", "C -0.62 -5.54 2.75", "C -0.01 -4.15 2.95", "C 1.44 -4.15 2.47", "C -0.07 -3.77 4.43", "N -0.81 -3.19 2.15", "H -0.06 -6.29 3.31", "H -1.66 -5.55 3.09", "H -0.60 -5.81 1.70", "H 1.90 -3.16 2.61", "H 2.03 -4.88 3.02", "H 1.49 -4.40 1.41", "H 0.50 -4.49 5.01", "H -1.09 -3.75 4.80", "H 0.38 -2.78 4.61", "H -0.90 -3.51 1.19", "C -1.27 1.55 3.01", "C 0.10 0.88 2.95", "C 0.59 0.48 4.35", "C 1.12 1.81 2.31", "N -0.01 -0.37 2.09", "H -1.64 1.80 2.01", "H -2.01 0.92 3.51", "H -1.19 2.48 3.58", "H -0.11 -0.19 4.85", "H 1.56 -0.01 4.29", "H 0.70 1.37 4.96", "H 0.78 2.20 1.35", "H 2.08 1.32 2.16", "H 1.27 2.68 2.95", "H 0.87 -0.88 2.19"], "nearest_atoms_of_the_slab": ["Ti 0.00 0.00 0.00", "O -0.34 -4.53 -0.64", "O 1.37 3.17 -0.63", "O -0.68 -1.59 -0.52", "O -3.42 -0.39 -0.63", "O -1.04 1.41 -0.48", "O 2.41 -5.73 -0.65", "O 2.05 -2.75 -0.63", "O -3.08 -3.35 -0.65", "O 1.73 0.20 -0.49", "O 0.00 -7.50 -0.64", "Ti 0.36 -2.93 -1.68", "O -2.74 -6.31 -0.65", "Ti -2.04 -4.71 -1.57", "Ti -0.32 2.95 -1.66", "Ti -2.38 -1.74 -1.68", "Ti 3.06 -4.12 -1.54", "Ti 2.36 1.78 -1.66", "Ti 0.68 -5.93 -1.60", "O -3.77 2.58 -0.65", "O 4.12 1.99 -0.65", "O -1.37 4.36 -0.65", "Ti -2.71 1.17 -1.66", "N 0.71 1.64 -2.86", "N -1.76 -0.19 -2.86", "N 1.06 -1.42 -2.87"]}}, "as_the_other_functionals_relaxed_it": {"rev-vdW-DF2": {"lattice_longer_by_percent": 0.1, "bond_from_its_N_to_Ti_ang": 2.13}, "vdW-DF2": {"lattice_longer_by_percent": 2.5, "binding": "1 of its N is bonded to 1 Ti of the surface. Within the slab 3 Ti–N bonds opened.", "bond_from_its_N_to_Ti_ang": 2.18}}, "orbital_levels_from_the_vacuum_eV": {"about": "An empty level within 1.2 eV of the vacuum is left out.", "r²SCAN+rVV10": {"free_adsorbate": {"highest_filled": -5.37}}}, "runs_below": "They are those on the slab with its adsorbate, and any that ran out of memory. The references' had like inputs, and are left out with their warnings. The first steps were stopped after six on purpose, which the DFT code can call a failure.", "run_times": ["relaxations with a learned potential, and not DFT (204 atoms): 61 s on one shared H100.", "search for poses with the learned potential PET-MAD-S 1.6.0 and D3 (204 atoms): 1,929 s on 16 vCPUs (Intel Xeon).", "run in the DFT code that needed more memory, 14 runs: 142 to 1,083 s each on 8 vCPUs (AMD EPYC, Intel Xeon).", "r²SCAN+rVV10 first steps from several poses in the DFT code, 4 runs (204 atoms): 669 to 4,683 s each on 16 vCPUs (Intel Xeon).", "r²SCAN+rVV10 relaxation, 5 runs (204 atoms): 145 to 3,877 s each on 16 vCPUs (AMD EPYC, Intel Xeon).", "r²SCAN+rVV10 single point, 4 runs (204 atoms): 441 to 1,002 s each on 32 vCPUs (AMD EPYC, Intel Xeon).", "rev-vdW-DF2 relaxation, 2 runs (204 atoms): 450 to 915 s each on 16 vCPUs (AMD EPYC).", "rev-vdW-DF2 single point, 2 runs (204 atoms): 113 to 121 s each on 32 vCPUs (AMD EPYC).", "vdW-DF2 relaxation, 2 runs (204 atoms): 943 to 955 s each on 16 vCPUs (AMD EPYC).", "vdW-DF2 single point, 2 runs (204 atoms): 144 to 198 s each on 32 vCPUs (AMD EPYC, Intel Xeon).", "run in the DFT code that needed more memory: 967 s on 16 vCPUs (AMD EPYC)."]}